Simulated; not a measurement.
{"formula": "KUSbO6", "space_group": "Ima2", "property": "band gap", "method": {"name": "HSE06, without phonons or spin–orbit coupling, but for the values that name the coupling", "program": "dft", "known_error": "In our three tests on gaps that end in an empty f level, HSE06 without spin–orbit coupling lay 0 to 1.1 eV above the measured optical gap."}, "notes": ["The change that spin–orbit coupling makes to the gap is from HSE06 made self-consistent with it.", "Coordinates of k are in the reciprocal axes of the conventional cell."], "structure": {"cell": {"a": 7.385, "b": 10.704, "c": 7.938}, "sites": [["K", "4b", 0.25, 0.1929, 0], ["U", "4b", 0.25, 0.7482, 0.1077], ["Sb", "4a", 0, 0, 0.3553], ["O", "4b", 0.25, 0.0661, 0.3489], ["O", "4b", 0.25, 0.6855, 0.358], ["O", "8c", 0.051, 0.6262, 0.0317], ["O", "8c", 0.0541, 0.6245, 0.676]], "relaxed_in": "r²SCAN", "starting_structure": "a guess, made by putting other elements into another crystal's structure, and relaxing or resizing it with learned potentials"}, "values": {"band_gap_eV": 3.4, "gap_type": "direct", "valence_top_at": "zone-boundary point k = (0, 1, 0)", "conduction_bottom_at": "zone-boundary point k = (0, 1, 0)", "least_direct_gap_eV": 3.4, "band_gap_with_spin_orbit_eV": 3.22, "least_direct_gap_with_spin_orbit_eV": 3.22}, "ground_state": {"method": "r²SCAN", "program": "dft", "energy_above_hull_meV_per_atom": 12, "band_gap_eV": 2.05, "band_gap_with_spin_orbit_eV": 1.74, "magnetic_order": "none"}, "notes_on_the_results": {"notes": ["The valence bands are as high at the zone-boundary point k = (0, 0.5, 0.5), to within 0.01 eV."]}, "run_times": {"this_property": ["HSE06 single point with band energies, 2 runs (18 atoms): 1.7 min (16 k-points, bands at 2 k-points) and 2.2 min (3×3×3 k-mesh, bands at 6 k-points) on 16 vCPUs (Intel Xeon).", "HSE06+SOC single point with band energies (18 atoms, 16 k-points, bands at 2 k-points): 3.7 min on 32 vCPUs (Intel Xeon).", "Together these used 3.0 vCPU-hours."]}}